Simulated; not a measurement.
{"formula": "Cs2AmF6", "space_group": "P-3m1", "property": "refractive index and optical absorption", "method": {"name": "r²SCAN by independent particles, moved to HSE06's gap, without excitons, local fields, phonons or spin–orbit coupling", "program": "dft", "known_error": "We have no test on magnets, and in our tests on 54 other crystals with direct gaps over 1.2 eV, it missed the refractive index measured below the gap by 3% on average."}, "notes": ["Spin–orbit coupling, which is left out, splits a partly filled f shell, and may change the gap and this spectrum markedly.", "The onsets share the error of HSE06's gap. We have no test on such magnets, and in our tests on four magnetic dioxides of actinides HSE06 missed the measured gap by 0.3 eV on average.", "Coordinates of k are in the reciprocal axes of the conventional cell.", "The remaining notes are on the crystal's structure and ground state.", "Rough estimates, from structures that learned potentials relaxed, put some other structures of this formula higher, and DFT didn't calculate them.", "Nearly all the compounds of Am from which the hull is built are copies of like elements' compounds, so a missing competing phase is likelier than usual.", "A partly filled 5f shell has several states in r²SCAN, and a calculation can end in one that is up to 0.1 eV per atom above the lowest, with another gap and another ranking of the magnetic orders. In our tests against measurement, r²SCAN bound trivalent americium too weakly, by about 0.8 eV for each Am atom, and tetravalent by 0.4. So it can make americium divalent where it really isn't.", "r²SCAN puts the filled 5f levels of americium too high and the empty ones too low, so the real gap may be much wider than r²SCAN's, as it was by 1.5 to 2 eV in our tests of three dioxides.", "r²SCAN can choose the wrong magnetic order, or give one to a crystal that really has none."], "caution": "Some of these results are doubtful; see the notes after them.", "structure": {"cell": {"a": 6.613, "c": 4.894}, "sites": [["Cs", "2d", "1/3", "2/3", 0.2941], ["Am", "1a", 0, 0, 0], ["F", "6i", 0.1602, 0.8398, 0.7713]], "relaxed_in": "r²SCAN", "starting_structure": "a guess, made by putting other elements into another crystal's structure, with its cell estimated from like compounds, by learned potentials and a fit to DFT's volumes"}, "values": {"refractive_index_at_long_wavelengths": 1.54, "electronic_permittivity": 2.36, "refractive_index_at_589_nm": 1.55, "refractive_index_at_589_nm_by_polarisation": {"across c": 1.56, "along c": 1.53}, "birefringence_at_long_wavelengths": 0.037, "birefringence_at_589_nm": 0.039, "abbe_number": 64, "onset_of_direct_absorption_at_1_per_μm_eV": 5.79, "onset_above_band_gap_eV": 2.35, "onset_of_direct_absorption_at_10_per_μm_eV": 5.9, "direct_absorption_at_589_nm_per_μm": 0, "efficiency_of_an_ideal_solar_cell_0.5_μm_thick_by_direct_absorption_percent": 0.2}, "ground_state": {"method": "r²SCAN", "program": "dft", "energy_above_hull_meV_per_atom": 0, "magnetic_order": "ferromagnetic", "kind_of_order_is_decided_in_this_method": false}, "notes_on_the_results": {"notes": ["Every transition is moved up by 2.17 eV, which makes the least direct gap 3.48 eV, as in HSE06. The band gap in HSE06 is 3.44 eV, and without phonons nothing is absorbed between the two.", "The transition across r²SCAN's least direct gap, at a point near k = (0.19, 0.19, 0), is forbidden or nearly so: its Kane energy 2|p|²/m is under 0.01 eV. No transition at that point up to 3.0 eV higher has a mean Kane energy of 1 eV.", "Direct absorption that is under 1 per μm, but can still matter in a thick piece, begins at the least direct gap of 3.48 eV.", "Some polarisation reaches 1 per μm at 3.48 eV, but from 3.92 to 5.78 eV none does, and only at 5.87 eV do they all. By axis, it is first reached at 5.79 eV across c and 5.81 eV along c. In between, the strongest absorption falls back to 0.00 per μm, at 4.72 eV.", "Up to 10 eV, the mean ε₂, smoothed by 0.1 eV, has peaks of 0.53 at 6.0 eV, 2.2 at 7.7 eV, 0.50 at 8.5 eV and 1.8 at 9.8 eV.", "The shift exceeds the gap that it corrects, so the strength of the absorption near the edge is uncertain. Where that absorption is strong, the index is uncertain too, even at long wavelengths. In a magnet one shift for all transitions is crude, and those within an ion's own shell, which colour many such crystals, are missing. Its magnetic order, with its orbitals, has less symmetry than the given structure, and so adds to any difference between polarisations. Domains, or warmth, would average that part out. With Am, spin–orbit coupling could lower the edge by anything from almost nothing to about 1.2 eV, and no value from this spectrum is corrected for that. If p, d or f levels of Am form a band edge, spin–orbit coupling mixes them, which can brighten a weak or forbidden transition, though not one that parity forbids, and can shrink the spread between polarisations. r²SCAN misplaces the f levels of Am, so the transitions from or to them are unreliable.", "The order of its spins splits polarisations that the given structure makes alike, so the spread of the onsets is unsure, and the birefringence may owe something to that order.", "A weaker band lies below the main absorption, and the onset at 1 per μm may be either's.", "The remaining notes are on the crystal's structure and ground state.", "The ground state's moments on americium are the spins alone, without the orbital moments that spin–orbit coupling brings. The real moments on americium, and their order, may be quite different, or they may vanish.", "The magnetic order is undecided, since the lowest states are too close to rank with confidence.", "A distortion to a lower symmetry strains the crystal by up to 1.4% and shifts atoms by up to 0.06 Å, which is averaged out in the structure that is given."]}, "run_times": {"this_property": ["HSE06 single point with band energies, 2 runs (9 atoms, 48 k-points, bands at 3 k-points, spin-polarised): 2.5 to 3.1 min each on 16 vCPUs (Intel Xeon).", "PBEsol+U single point, 2 runs (9 atoms, 18 k-points, spin-polarised): 10 to 12 s each on 4 vCPUs (Intel Xeon).", "PBEsol+U search for the lowest filling of the orbitals (9 atoms, 18 k-points, spin-polarised, light settings): 26 s on 4 vCPUs (Intel Xeon).", "r²SCAN single point with independent-particle optics, 2 runs (9 atoms, 192 k-points, spin-polarised): 50 s (1 k-point for the optics, 26 empty bands) and 4.7 min (48 empty bands, k·p interpolation between the k-points) on 16 vCPUs (Intel Xeon).", "Together these used 3.0 vCPU-hours."]}}